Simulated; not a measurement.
{"formula": "Tl2AlF5", "space_group": "Cmcm", "property": "dielectric response", "method": {"name": "r²SCAN perturbation theory, at 0 K", "program": "dft", "known_error": "In our tests against measurements, in r²SCAN, electronic permittivities of main-group and closed-shell compounds were typically 4% too high (65 crystals), and static ones under 20 were 4% off (85, mostly measured at room temperature)."}, "notes": ["The indices and the reflectance, at normal incidence, hold well below the gap and above the vibrations, and the polarisability is by Clausius and Mossotti's relation. A single permittivity is a mean over directions, and the single index and the reflectance follow from the mean electronic permittivity. The principal indices are listed lowest first, and the birefringence is their spread.", "Tensors have x along a and y in the plane of a and b, and a Born tensor is that of the atom at its site's listed position, with a row for each direction of the field. An element's sites are numbered in the structure's order.", "The listed frequencies are harmonic, at Γ and transverse, with each degenerate set given once. Stability away from Γ wasn't calculated.", "The values leave out spin–orbit coupling.", "The remaining notes are on the crystal's structure and ground state.", "Without spin–orbit coupling, the gap in r²SCAN of a halide of Tl or Pb is typically about 10% too narrow.", "With spin–orbit coupling a gap in r²SCAN is usually too narrow, so it needn't be nearer the real one than the gap without."], "caution": "Some of these results are doubtful; see the notes after them.", "values": {"static_permittivity": 19.6, "electronic_permittivity": 2.64, "ionic_permittivity": 16.9, "refractive_index": 1.62, "principal_refractive_indices": [1.596, 1.596, 1.678], "birefringence": 0.082, "reflectance_below_the_gap": 0.056, "electronic_polarisability_Å3_per_formula_unit": 12.2, "static_permittivity_tensor": [[12.2, 0, 0], [0, 12.2, 0], [0, 0, 34.4]], "electronic_permittivity_tensor": [[2.55, 0, 0], [0, 2.55, 0], [0, 0, 2.81]], "born_charges_e": [{"site": "Tl", "mean": 1.74, "tensor": [[1.64, 0.57, 0], [0.57, 1.64, 0], [0, 0, 1.93]]}, {"site": "Al", "mean": 2.86, "tensor": [[2.79, 0, 0], [0, 2.79, 0.01], [0, -0.01, 3.01]]}, {"site": "F1", "mean": -1.21, "tensor": [[-0.98, 0, 0], [0, -0.98, 0], [0, 0, -1.67]]}, {"site": "F2", "mean": -1.28, "tensor": [[-1.03, 0, 0], [0, -1.52, 0.02], [0, 0.02, -1.3]]}, {"site": "F3", "mean": -1.28, "tensor": [[-1.52, 0, 0], [0, -1.03, -0.01], [0, -0.01, -1.3]]}], "infrared_active_frequencies_cm-1": [45, 45, 46, 78, 79, 142, 185, 200, 226, 226, 246, 314, 340, 363, 363, 529, 533, 606, 606, 610], "permittivity_that_each_adds": [0.09, 0.09, 9.86, 2.8, 2.8, 0.0, 0.0, 0.0, 0.07, 0.07, 0.0, 0.59, 0.0, 0.13, 0.13, 0.0, 0.07, 0.12, 0.12, 0.0], "other_optical_frequencies_cm-1": [1, 6, 21, 34, 35, 51, 52, 58, 78, 97, 108, 142, 217, 217, 301, 312, 312, 340, 355, 383, 387, 403, 510, 578, 610], "highest_polar_longitudinal_frequency_cm-1": 652}, "structure": {"cell": {"a": 8.831, "b": 8.832, "c": 7.456}, "sites": [["Tl", "8g", 0.2494, 0.2521, 0.25], ["Al", "4a", 0, 0, 0], ["F", "4c", 0, 0.0043, 0.25], ["F", "8e", 0.203, 0, 0], ["F", "8f", 0, 0.203, 0.5049]], "relaxed_in": "r²SCAN", "starting_structure": "a calculated one from the Materials Project"}, "ground_state": {"method": "r²SCAN", "program": "dft", "energy_above_hull_meV_per_atom": 12, "magnetic_order": "none"}, "notes_on_the_results": {"notes": ["Of the 16.9 that the ions add to the mean permittivity, 9.86 comes from the vibration at 46 cm⁻¹ (kinetic energy 63% F, 23% Tl and 14% Al), 2.80 from that at 78 cm⁻¹ (56% F, 34% Tl and 10% Al) and 2.80 from that at 79 cm⁻¹ (56% F, 34% Tl and 10% Al). The polar vibrations' mean frequency, weighted by what each adds and taken over inverse squares, is 55 cm⁻¹.", "The lowest optical vibration's kinetic energy is 66% Tl and 34% F, and the highest one's 61% Al and 39% F.", "The lowest frequency is too near zero to tell whether the crystal would distort, since for such a vibration a real one under 20 cm⁻¹ can't be told from an imaginary one.", "The structure's symmetry forbids piezoelectricity.", "The remaining notes are on the crystal's structure and ground state.", "The crystal's structure is within 0.1 Å of space group P4/mmm."]}, "run_times": {"this_property": ["r²SCAN DFPT Γ-point phonons, permittivity and Born charges with their ground state (16 atoms, 32 k-points, further k-points of its own for the field's response): 43 s on 16 vCPUs (Intel Xeon)."]}}